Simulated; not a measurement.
{"formula": "Sc2CrRu5B2", "space_group": "P4/mbm", "property": "relaxed structure and formation energy", "method": {"name": "r²SCAN", "program": "dft", "known_error": "On alloys and other crystals with few anions or none in our tests, it missed measured formation enthalpies by 0.05 eV per atom and volumes by 1.5% on average. Its competing phases and elements may have used any of our builds. Put on one zero, their energies agreed within 0.13 meV per atom in nine of ten, but about one magnetic run in fifty ended in another state."}, "notes": ["A learned potential took the relaxation's first steps, and DFT finished it. No distortion of lower symmetry was looked for, except any that an order of spins or orbitals brings, so the crystal may be unstable against one.", "The hull is built from a list of measured and predicted phases of these elements, in the same method. Most of those were relaxed by a learned potential and then loosely by DFT, which in a few left the potential's cell as it was.", "In our tests the cohesive energies of 22 transition metals missed by 0.4 eV per atom on average, and a compound carries its elements' errors in proportion.", "The states at the Fermi level are averaged over about 0.1 eV.", "A label such as Ru1 counts that element's sites, in the structure's order.", "Our list of phases has no other structure of this formula, so none was compared.", "r²SCAN puts the magnetic metals Cr, Fe and Co too low in energy beside many of their compounds, so one that has been made can seem unstable, most of all where that element is among its competing phases. In our tests, the formation energies of CoSb, Co₂P, Zr₂Co, HfCo₂, FeGe, FeSi and Cr₃Si lay about 0.1 to 0.2 eV per atom above measured ones, but those of Pt's alloys with Cr or Fe (CrPt₃, FePt, FePt₃ and Fe₃Pt) lay about as far below."], "structure": {"cell": {"a": 9.265, "c": 2.989}, "sites": [["Sc", "4g", 0.1742, 0.6742, 0], ["Cr", "2a", 0, 0, 0], ["Ru", "2c", 0, 0.5, 0.5], ["Ru", "8j", 0.0702, 0.2102, 0.5], ["B", "4g", 0.3765, 0.8765, 0]], "relaxed_in": "r²SCAN", "before_relaxation": {"source": "a calculated one from the Alexandria database", "space_group": "P4/mbm", "cell": {"a": 9.341, "c": 3.002}, "sites": [["Sc", "4g", 0.1748, 0.6748, 0], ["Cr", "2a", 0, 0, 0], ["Ru", "2c", 0, 0.5, 0.5], ["Ru", "8j", 0.0697, 0.2107, 0.5], ["B", "4g", 0.3766, 0.8766, 0]]}}, "values": {"formation_energy_eV_per_atom": -0.497, "energy_above_hull_meV_per_atom": 0, "cohesive_energy_eV_per_atom": 6.04, "band_gap_eV": 0.0, "states_at_fermi_level_per_eV_per_atom": 0.61, "unenhanced_sommerfeld_coefficient_mJ_per_K2_per_mol_of_atoms": 1.44, "density_g_per_cm3": 8.66, "volume_Å3_per_atom": 12.83, "magnetic_order": "none", "dimensions_of_bonding": 3, "is_polar": false, "nearest_neighbours_Å": {"Ru–B": 2.2, "Cr–Ru": 2.54, "Sc–B": 2.65}, "neighbours": {"Sc": "3 B (1 at 2.65 and 2 at 2.80 Å), 10 Ru (2 at 2.73, 4 at 2.82 and 4 at 2.92 Å) and 2 Sc at 2.99 Å", "Cr": "8 Ru at 2.54 Å and 2 Cr at 2.99 Å", "Ru1": "4 B at 2.20 Å, 4 Sc at 2.73 Å and 6 Ru (4 at 2.76 and 2 at 2.99 Å)", "Ru2": "2 B at 2.20 Å (85° apart), 2 Cr at 2.54 Å, 6 Ru at 2.76 to 2.99 Å and 4 Sc (2 at 2.82 and 2 at 2.92 Å)", "B": "6 Ru at 2.20 Å and 3 Sc (1 at 2.65 and 2 at 2.80 Å)"}, "shortest_distances_of_other_pairs_Å": {"Sc–Cr": 3.42}, "lowest_mixture_of_other_formulas": [{"formula": "Sc2Ru5B4", "space_group": "Pbam", "share_of_atoms": 0.55, "formation_energy_eV_per_atom": -0.683, "structure_is_from": "the Materials Project"}, {"formula": "ScRu2", "space_group": "P6_3/mmc", "share_of_atoms": 0.3, "formation_energy_eV_per_atom": -0.404, "structure_is_from": "the Materials Project"}, {"formula": "Cr", "share_of_atoms": 0.1}, {"formula": "Ru", "share_of_atoms": 0.05}], "energy_above_that_mixture_meV_per_atom": -1}, "notes_on_the_results": {"notes": ["The formation energy is relative to hcp Sc (ferromagnetic in r²SCAN, unlike the real metal; the moments lower that metal by about 40 meV per Sc atom), antiferromagnetic bcc Cr, hcp Ru and α-rhombohedral B.", "The relaxed crystal is itself among the listed phases, one from Alexandria.", "No lower state came from starting with parallel or opposed spins."]}, "run_times": {"relaxation_and_ground_state": ["The learned potential PET-OMat, first guess at the structure, which DFT may not use (20 atoms): 7 s on 4 vCPUs (AMD EPYC).", "r²SCAN single point, 4 runs (20 atoms): from 20 s (162 k-points, light settings) to 32 s (32 k-points, spin-polarised) on 4 vCPUs (AMD EPYC), summing to 98 s.", "r²SCAN single point, 19 runs: from 12 s (20 atoms, 162 k-points, spin-polarised, light settings) to 49 s (40 atoms, 112 k-points, spin-polarised, light settings) on 16 vCPUs (AMD EPYC), summing to 6.5 min.", "r²SCAN relaxation, 3 runs (20 atoms): from 12 s (144 k-points, 4 steps) to 44 s (126 k-points, spin-polarised, 9 steps) on 16 vCPUs (AMD EPYC), summing to 98 s.", "r²SCAN single point, 5 runs (spin-polarised, light settings): from 30 s (20 atoms, 144 k-points) to 29 min (40 atoms, 72 k-points) on 16 vCPUs (AMD EPYC), summing to 75 min.", "r²SCAN single point with band energies (20 atoms, 162 k-points, bands at 114 k-points): 19 s on 16 vCPUs (AMD EPYC).", "Together these used 22 vCPU-hours."]}}